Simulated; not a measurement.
{"material": "amorphous Ta₇₂Si₂₁Ti₇ oxide", "nominal_atomic_percent": {"O": 70.24, "Si": 6.25, "Ta": 21.43, "Ti": 2.08}, "how_its_cells_were_made": "The learned potential PET-MAD-S 1.6 cooled 6 melts of about 101 atoms (starting temperature 4200 to 4500 K) at 91 to 99 K/ps, with its pressure corrected to DFT's, to 45% of their starting temperature, and then to 300 K in a few ps. VASP, in r²SCAN+rVV10 without spin, then relaxed each glass's atoms and volume at 0 K. Springs kept the hot anions from pairing. So fast a quench leaves more disorder than a real glass has, and the composition may really crystallise or unmix.", "cell": "Number 2 of 6. One cell's values scatter about the glass's.", "atoms_in_the_cell": {"O": 73, "Si": 7, "Ta": 22, "Ti": 2}, "structure": {"method": "A learned potential's quench, last relaxed in r²SCAN+rVV10 by our DFT code.", "cubic_cell_side_angstrom": 11.303, "positions_angstrom": {"O": [[2.81, 2.08, 0.75], [1.65, 8.28, 7.53], [11.18, 5.5, 3.87], [9.3, 3.56, 11.11], [4.01, 1.13, 9.57], [8.34, 10.13, 4.01], [3.58, 7.34, 0.46], [5.03, 2.81, 2.8], [6.71, 4.67, 3.96], [10.02, 8.05, 3.49], [3.34, 8.32, 2.9], [3.5, 6.32, 4.77], [6.34, 0.63, 8.12], [7.18, 0.49, 10.57], [2.46, 4.53, 10.84], [3.39, 9.89, 11.21], [9.5, 0.16, 6.4], [10.76, 9.05, 5.99], [1.13, 7.4, 4.78], [3.6, 9.03, 5.53], [7.22, 3.44, 9.5], [5.32, 2.84, 7.59], [0.21, 1.72, 1.4], [8.84, 3.57, 2.83], [11.0, 2.44, 7.39], [9.99, 3.98, 5.73], [3.66, 7.89, 9.02], [2.6, 3.68, 3.78], [4.19, 0.22, 4.4], [0.17, 4.24, 1.39], [1.17, 8.04, 1.36], [1.12, 7.87, 10.04], [5.82, 9.41, 3.98], [8.17, 10.25, 8.69], [9.9, 7.25, 9.79], [5.52, 6.91, 2.69], [1.34, 4.74, 6.0], [2.29, 1.13, 3.18], [7.91, 8.37, 1.92], [8.53, 6.23, 5.02], [1.72, 1.02, 7.96], [5.02, 0.36, 0.91], [6.7, 11.23, 5.73], [0.55, 2.73, 10.05], [2.26, 5.98, 2.4], [2.09, 5.87, 8.62], [9.83, 4.59, 8.54], [5.64, 2.39, 5.05], [10.12, 9.22, 0.64], [3.2, 2.31, 5.9], [8.82, 8.13, 7.35], [7.77, 5.44, 1.2], [3.97, 0.01, 6.98], [10.59, 6.3, 6.84], [7.12, 2.49, 1.44], [8.5, 11.08, 1.55], [8.28, 2.39, 7.37], [8.03, 2.13, 4.94], [11.09, 10.48, 2.9], [6.11, 7.61, 11.1], [4.61, 5.05, 9.21], [1.82, 10.7, 5.43], [6.64, 0.61, 3.16], [9.75, 1.36, 9.5], [6.83, 4.76, 6.55], [7.39, 6.03, 8.72], [10.88, 1.73, 4.41], [10.19, 6.36, 1.01], [2.75, 3.4, 8.45], [6.02, 6.93, 5.3], [11.0, 10.41, 8.56], [1.45, 0.25, 10.57], [5.69, 9.82, 9.68]], "Si": [[2.61, 7.42, 1.76], [3.0, 4.71, 9.32], [3.49, 10.69, 5.57], [2.09, 7.47, 8.86], [6.82, 10.66, 4.22], [6.81, 10.92, 9.26], [7.01, 5.67, 5.21]], "Ta": [[9.18, 6.54, 8.3], [10.34, 6.81, 4.82], [3.46, 1.78, 7.68], [6.92, 2.87, 3.42], [9.77, 2.08, 5.94], [3.79, 2.14, 4.06], [9.38, 9.63, 2.47], [6.9, 0.72, 1.12], [1.3, 8.89, 5.85], [4.67, 7.85, 4.23], [0.35, 0.88, 9.22], [0.49, 0.91, 3.0], [1.3, 3.19, 0.35], [6.83, 7.01, 1.41], [4.5, 8.54, 10.54], [9.52, 4.5, 1.37], [6.22, 4.5, 8.38], [3.42, 0.52, 11.16], [9.57, 9.94, 7.47], [1.97, 5.38, 4.21], [6.68, 1.66, 6.56], [11.05, 7.74, 0.14]], "Ti": [[9.07, 3.01, 9.33], [11.2, 4.38, 6.98]]}}, "density": {"method": "The volume that VASP's r²SCAN+rVV10 gave after the learned potential's quench.", "known_error": "It was 4% from the measured density (root mean square) in 45 oxide glasses and dense films.", "g_per_cm3": 6.26}, "thermal_conductivity": {"method": "Calculated by the harmonic theory of Allen and Feldman, in r²SCAN+rVV10 without spin, by our plane-wave PAW DFT code. That relaxed the cell's atoms again at its volume, to 0.003 eV/Å, and found its force constants by perturbation theory, at 500 eV and Γ. They were interpolated to 4×4×4 wavevectors, with the long-ranged forces of the Born charges. A mode's diffusivity sums its couplings to the others by the heat flux, and we gave that sum's delta function a Gaussian's standard deviation of 1.2 meV, which is four spacings of the lower half of the modes. The modes have Bose–Einstein statistics, and the structure is frozen at every temperature. Anharmonicity, the long free paths of sound waves, any electrons' heat and a film's interfaces are left out.", "known_error": "It usually reads low, and it failed its check on films. For about 55 bulk oxide glasses at room temperature, it gave a median 0.8 of the measured value, and 0.65 to 1.1 for eight in ten. About a quarter of those were measured as diffusivities, which we multiplied by our own heat capacities. For 19 oxide and nitride films the median was 0.8 too, but that range was 0.5 to 1.6, and it predicted the changes between one laboratory's films no better than assuming none. In–Zn and In–Ga–Zn oxides read 0.45 to 0.75, and no oxide of Hf or Zr could be checked. Other temperatures are nearly unchecked, and the cold values can be much lower still, as Si₃N₄'s was at 100 K.", "at_300_k_w_per_m_k": 0.657, "along_x_y_and_z_at_300_k_w_per_m_k": [0.685, 0.663, 0.625], "by_temperature_w_per_m_k": {"100 K": 0.356, "150 K": 0.471, "200 K": 0.551, "250 K": 0.611, "300 K": 0.657, "400 K": 0.721, "500 K": 0.76, "600 K": 0.785}}, "dielectric_response": {"method": "Perturbation theory in r²SCAN+rVV10 by our DFT code, on a shifted 2×2×2 mesh, with the ions' part from the harmonic modes at Γ. One soft mode can dominate that part in a cell.", "known_error": "These weren't themselves checked against measurements. In 356 oxide cells both constants were a median 2% above those of a method in VASP, whose static constant erred by about 25% against measured oxides. That one was 1.6 to 1.8 times too high for five of nine films with much La or Zr, and only 0.4 to 0.6 of the four highest measured constants, those of Nb₂O₅, SrTa₂O₆, LaLuO₃ and a bismuth borate.", "electronic_dielectric_constant": 3.85, "static_dielectric_constant": 17.4, "mean_born_charges_e": {"O": -2.32, "Si": 4.04, "Ta": 5.98, "Ti": 4.71}}, "run_times": ["r²SCAN+rVV10 relaxation, perturbation theory with a field and Allen–Feldman sums in our DFT code (104 atoms): 640 s on 16 vCPUs (AMD EPYC)."]}